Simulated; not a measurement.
{"formula": "PbSe", "space_group": "Fm-3m", "property": "surface energy and band edges", "of": {"face": "(1 0 0)", "termination": "PbSe, with PbSe at 3.07 Å beneath it as cut"}, "method": {"name": "r²SCAN+rVV10 on a slab, with HSE06 for the band edges that are marked so", "program": "dft", "known_error": "In our tests on ten faces, ionisation energies were on average 0.4 eV off in HSE06 and 0.8 in r²SCAN, and up to 1.1 and 1.7 too low (MgO), and seven faces' affinities 0.3 and 0.4 eV off on average, and up to 0.9 and 1.2; the surface energy is untested."}, "notes": ["The cut breaks 10.6 Pb–Se (3.07 Å) bonds per nm², for the two new faces together.", "The slab is bare and stoichiometric. A learned potential (PET-OMat) chose its cut and starting positions, from which r²SCAN+rVV10 relaxed it, with its middle held. A reconstruction may have been missed.", "The remaining notes are on the crystal's structure and ground state.", "Without spin–orbit coupling, the gap in r²SCAN+rVV10 of a compound of Pb, Bi or Po can be far wider than the real one, as it is in PbTe and Bi₂Te₃.", "With spin–orbit coupling a gap in r²SCAN+rVV10 is usually too narrow, so it needn't be nearer the real one than the gap without."], "caution": "Some of these results are doubtful; see the notes after them.", "values": {"surface_energy_J_per_m2": 0.38, "ionisation_energy_eV": 4.42, "electron_affinity_eV": 3.85, "ionisation_energy_hse06_eV": 4.48, "electron_affinity_hse06_eV": 3.76, "gap_at_face_eV": 0.56, "tensile_surface_stress_averaged_over_directions_N_per_m": 0.1, "outer_atoms_move_out_from_slab_middle_A": {"Pb": -0.09, "Se": -0.05}}, "measured": ["Measured on PbSe (Fm-3m): electron affinity 4.2 eV."], "structure": {"cell": {"a": 6.14}, "sites": [["Pb", "4a", 0, 0, 0], ["Se", "4b", 0.5, 0.5, 0.5]], "relaxed_in": "r²SCAN+rVV10", "starting_structure": "a calculated one from the Materials Project", "slab": {"atoms": 14, "thickness_A": 21.5, "surface_cell": {"a": 4.34, "b": 4.34, "gamma": 90.0}}}, "ground_state": {"method": "r²SCAN+rVV10", "program": "dft", "energy_above_hull_meV_per_atom": 0, "magnetic_order": "none"}, "notes_on_the_results": {"notes": ["The values leave out spin–orbit coupling, which takes the crystal's gap from 0.56 to 0.00 eV, and can move both band edges. If it inverts the bands, the real face may have states that cross the gap.", "The remaining notes are on the crystal's structure and ground state.", "The crystal's relaxation began in space group Pnma with 8 atoms in the primitive cell, and ended within 0.03 Å of the higher symmetry of space group Fm-3m.", "An estimate puts this formula's other structure higher. It rests on a stored DFT result in the DFT code's r²SCAN+rVV10."]}, "run_times": {"this_property": ["The learned potential PET-OMat, first guess at the structure, which DFT may not use (2 atoms): 8 s on 4 vCPUs (AMD EPYC).", "The learned potential PET-OMat, screening and relaxations of candidate slabs, 3 runs (at most 128 atoms): from 24 s (1 face) to 69 s (8 faces) on 16 vCPUs (AMD EPYC), summing to 2.1 min.", "r²SCAN+rVV10 relaxation in a fixed cell (10 atoms, 36 k-points, cell with vacuum, 4 steps): 13 s on 4 vCPUs (AMD EPYC).", "r²SCAN+rVV10 relaxation in a fixed cell, 7 runs (cell with vacuum): from 12 s (14 atoms, 36 k-points, 4 steps) to 84 s (60 atoms, 8 k-points, 4 steps) on 16 vCPUs, summing to 3.8 min.", "r²SCAN+rVV10 single point, 9 runs: from 6 s (2 atoms, 539 k-points) to 27 s (4 atoms, 375 k-points) on 4 vCPUs (AMD EPYC), summing to 2.1 min.", "r²SCAN+rVV10 single point, 7 runs (cell with vacuum): from 9 s (22 atoms, 25 k-points) to 52 s (60 atoms, 15 k-points) on 16 vCPUs (AMD EPYC), summing to 2.5 min.", "r²SCAN+rVV10 single point with band energies, 4 runs (cell with vacuum): from 22 s (14 atoms, 49 k-points, bands at 23 k-points) to 86 s (60 atoms, 15 k-points, bands at 14 k-points) on 16 vCPUs (AMD EPYC), summing to 2.8 min.", "r²SCAN+rVV10 single point with band energies, 2 runs (2 atoms, bands at 1 k-point): 3 s (6×6×6 k-mesh) and 4 s (7×7×7 k-mesh) on 4 vCPUs (AMD EPYC).", "HSE06 single point (2 atoms, 6×6×6 k-mesh): 6 s on 16 vCPUs (AMD EPYC).", "HSE06 single point, 3 runs (cell with vacuum): from 29 s (10 atoms, 16 k-points) to 5.7 min (22 atoms, 9 k-points) on 16 vCPUs (AMD EPYC), summing to 10 min.", "HSE06 single point (44 atoms, 6 k-points, cell with vacuum): 43 min on 32 vCPUs (AMD EPYC).", "Together these used 29 vCPU-hours.", "These runs were for 4 cuts of its faces together."]}}